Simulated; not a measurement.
{"material": "WN on AlGaN₂(000-1)", "family": "contacts to nitride semiconductors", "design": {"semiconductor": "AlGaN2", "face": "(000-1)", "contact": "WN"}, "name": "WN on AlGaN₂(000-1)", "semiconductor": "AlGaN2", "semiconductor_face": "(000-1)", "contact": "WN", "contact_structure": "WC type", "contact_space_group": "P-6m2", "spin": "none, so any magnetic order is left out", "terminating_element": null, "segregated_element": null, "method": "Periodic cells of alternating semiconductor and contact, each with two interfaces and its own orientation of the contact, which takes the strain. The learned potential PET-MAD chose each cell's endings and arrangement. Our DFT code then relaxed all but the semiconductor's middle in r²SCAN (PAW, 480 eV). That build's own runs of the bulk crystals set its energies and levels against tables of the crystals' lattices, energies of formation and HSE06 band edges. Those tables and the comparison with measurements were made beforehand, with older builds of our DFT code. A barrier joins r²SCAN's Fermi level to the bulk's HSE06 band edges through the electrostatic potential in that middle, with spin–orbit coupling in the valence edge. It is the named face's, and the interface energy is the mean of that face's and the opposite one's. The interface energy is against the bulk semiconductor and the strained contact, whose strain energy is the learned potential's, at the chemical potentials given, which are in the middle of any range that is left free, and against the pure element for any added atoms. That with no reservoir has each cell at the potentials that favour it least, of those that the two crystals allow with the difference between the two mixed elements held as given. A relaxation has settled once its forces are under 0.12 eV/Å and the next step promises under 0.03 eV, or once they are under 0.35 eV/Å and two steps have gained under 0.03 eV.", "check_against_measurements": {"summary": "This method failed its comparison with measurements on such contacts. Against published electron barriers of 13 contacts on GaN and AlN, it was 1.16 eV off (root mean square), though studies of n-type and p-type layers differ by more than that among themselves. Within one study, the difference between two contacts was 1.00 eV off, which is worse than the 0.42 eV of predicting none. AlGaN₂, BN, most compounds and interface energies are unchecked. That comparison came before the search was made to favour stoichiometric faces, and a rerun of most of its cases was still worse than predicting none. The calculated gaps of GaN and AlN are 3.15 and 5.61 eV, against a measured 3.43 (Liu et al., MRS Proceedings) and 6.02 (Physical Review B 82, 075208, 2010). So these values are this method's, and aren't known to be a real contact's.", "properties": {}}, "notes": ["across this face the ordered alloy is a stack of pure planes, and each face is tried with only three of its four endings, so which parent compound's layer the contact meets, and a surplus of up to a plane, needn't be a preference", "on this polar face the barrier is rough, as the potential's slope in the semiconductor's middle is followed in a straight line to the face", "every interface is clean and at 0 K; the search lets the outer 3 to 4 Å of each crystal mix, which for a reactive metal can take up most or all of the contact, as that may be only 11 Å thick", "the search is short and can miss the lowest arrangement, and the barriers have no image lowering or band bending", "the k-mesh is shifted to leave out the zone's centre, so states at a band's very edge aren't sampled; a negative barrier means that the Fermi level lies in the band, and its size is rough", "VASP supplied the band edges' small steps from the k-mesh to the true extrema, and the spin–orbit shift", "the two mixed elements' chemical potentials differ as the energies of formation of AlN and GaN do, or as nearly as the contact allows", "AlGaN₂ is an ordered crystal, which stands for the alloy with equal parts", "the search could add or remove outer atoms, so the element that meets the contact needn't be the one that usually ends this face"], "caution": "Some of these results are doubtful; see the notes after them.", "electron_barrier_eV": null, "hole_barrier_eV": null, "hse06_band_gap_eV": 4.18, "interface_energy_J_per_m2": -0.79, "interface_energy_with_no_reservoir_J_per_m2": -0.6, "values_are": "means over the cells", "cells_without_a_result": 0, "barrier_standard_error_eV": null, "barrier_standard_error_is": null, "chemical_potentials_against_the_elements_eV": {"Al": -3.09, "Ga": -1.14, "N": -0.16, "W": -0.16}, "cells": [{"contact_face": "(10-11)", "contact_strains_percent": [3.8, -4.8], "area_angstrom2": 42.8, "formula": "Al19Ga20N73W28", "electron_barrier_eV": null, "hole_barrier_eV": null, "interface_energy_J_per_m2": -0.93, "rough_electron_barrier_at_the_opposite_face_eV": null, "k_mesh": [6, 4, 1], "largest_force_eV_per_angstrom": 0.164, "relaxation_settled": true, "thickest_mixed_layer_angstrom": 0.3, "contact_atoms": 56, "contact_atoms_over_3.6_angstrom_from_the_semiconductors": 38, "structure_from_the_learned_potential": {"lattice_angstrom": [[4.718, 2.724, 0.0], [-6.291, 5.448, 0.0], [1.451, -0.348, 36.059]], "species": ["N", "N", "N", "N", "W", "W", "W", "W", "N", "N", "N", "N", "W", "W", "W", "W", "W", "N", "N", "N", "N", "N", "Ga", "Ga", "Ga", "Ga", "Ga", "N", "N", "N", "N", "N", "Al", "Al", "Al", "Al", "Al", "N", "N", "N", "N", "N", "Ga", "Ga", "Ga", "Ga", "Ga", "N", "N", "N", "N", "N", "Al", "Al", "Al", "Al", "Al", "N", "N", "N", "N", "N", "Ga", "Ga", "Ga", "Ga", "Ga", "N", "N", "N", "N", "N", "Al", "Al", "Al", "Al", "Al", "N", "N", "N", "N", "N", "Ga", "Ga", "Ga", "Ga", "Ga", "N", "N", "N", "N", "N", "Al", "Al", "Al", "Al", "N", "N", "N", "N", "N", "W", "N", "N", "N", "N", "W", "W", "N", "N", "N", "N", "W", "W", "W", "W", "N", "N", "N", "N", "W", "W", "W", "W", "N", "N", "N", "N", "W", "W", "W", "W", "N", "N", "N", "N", "W", "W", "W", "W"], "cartesian_positions_angstrom": [[1.581, 1.176, -14.205], [2.389, 3.877, -14.139], [-0.843, 6.744, -14.149], [-1.63, 4.018, -14.068], [-2.801, 6.016, -13.798], [-0.419, 0.52, -13.72], [-3.641, 3.405, -13.515], [0.364, 3.521, -13.34], [-0.009, 5.175, -12.132], [-3.183, 5.325, -12.013], [-6.002, 5.493, -11.971], [1.473, 2.655, -11.934], [-1.524, 4.215, -11.083], [3.227, 2.087, -11.166], [-0.242, 1.826, -11.059], [1.736, 4.569, -11.064], [-4.725, 4.733, -10.646], [-1.494, 6.38, -9.973], [-3.194, 3.613, -9.923], [-0.116, 3.618, -9.874], [-4.653, 6.377, -9.812], [3.126, 3.64, -9.791], [-1.573, 6.349, -7.98], [-0.002, 3.63, -7.936], [-3.141, 3.617, -7.928], [3.145, 3.622, -7.877], [1.578, 0.929, -7.846], [-0.005, 5.448, -7.302], [-3.128, 5.442, -7.296], [-1.566, 8.154, -7.277], [-1.574, 2.726, -7.279], [1.558, 2.737, -7.254], [-3.134, 5.443, -5.381], [-1.573, 2.727, -5.375], [-0.002, 5.449, -5.389], [0.002, -0.01, -5.373], [1.567, 2.729, -5.358], [-4.714, 6.352, -4.821], [-3.149, 3.629, -4.819], [-1.571, 6.351, -4.813], [3.148, 3.631, -4.816], [-0.004, 3.636, -4.812], [-4.718, 6.356, -2.846], [-3.145, 3.632, -2.846], [-1.573, 6.356, -2.846], [3.145, 3.632, -2.846], [0.0, 3.632, -2.846], [-3.145, 5.448, -2.178], [-1.573, 2.724, -2.178], [0.0, 5.448, -2.178], [0.0, 0.0, -2.178], [1.573, 2.724, -2.178], [-3.145, 5.448, -0.286], [-1.573, 2.724, -0.286], [0.0, 5.448, -0.286], [0.0, 0.0, -0.286], [1.573, 2.724, -0.286], [-4.718, 6.356, 0.286], [-3.145, 3.632, 0.286], [-1.573, 6.356, 0.286], [3.145, 3.632, 0.286], [0.0, 3.632, 0.286], [-4.718, 6.356, 2.252], [-3.145, 3.632, 2.252], [-1.573, 6.356, 2.252], [3.145, 3.632, 2.252], [0.0, 3.632, 2.252], [-3.145, 5.448, 2.919], [-1.573, 2.724, 2.919], [0.0, 5.448, 2.919], [0.0, 0.0, 2.919], [1.573, 2.724, 2.919], [-3.144, 5.446, 4.794], [-1.571, 2.727, 4.807], [0.001, 5.451, 4.803], [-0.0, -0.001, 4.797], [1.574, 2.725, 4.808], [-4.716, 6.346, 5.378], [-3.144, 3.635, 5.41], [-1.578, 6.353, 5.387], [3.151, 3.636, 5.4], [-0.004, 3.638, 5.397], [-4.716, 6.335, 7.316], [-1.583, 6.352, 7.328], [3.16, 3.599, 7.346], [-3.173, 3.669, 7.357], [0.018, 3.667, 7.342], [-1.58, 2.73, 8.048], [1.564, 2.699, 7.952], [-1.55, 8.15, 8.025], [-0.014, 5.481, 8.029], [-3.146, 5.472, 8.07], [1.562, 2.686, 9.818], [4.737, 2.681, 9.909], [-0.015, 5.489, 9.925], [-3.148, 5.48, 9.969], [3.125, 3.579, 10.218], [0.032, 3.668, 10.249], [1.539, 0.935, 10.535], [-3.111, 3.624, 10.399], [-1.574, 6.343, 10.623], [-1.537, 2.699, 10.043], [-1.094, 4.556, 13.037], [-4.724, 4.738, 12.726], [2.963, 2.038, 12.713], [-0.479, 2.074, 12.265], [-1.583, 6.356, 12.778], [1.26, 1.177, 12.626], [-0.083, 0.653, 14.578], [-3.193, 3.229, 14.6], [0.756, 3.277, 14.65], [-2.526, 6.023, 14.638], [-0.306, 5.073, 14.828], [-0.996, 2.576, 13.919], [-4.344, 5.032, 14.73], [2.773, 2.505, 14.715], [2.65, 4.084, 16.492], [-4.438, 6.804, 16.402], [-0.432, 6.706, 16.346], [-1.239, 4.106, 16.478], [-2.4, 6.006, 16.681], [-3.101, 3.233, 16.663], [0.781, 3.232, 16.724], [-0.06, 0.6, 16.654], [-2.493, 7.585, 18.249], [-3.246, 4.838, 18.233], [0.715, 4.841, 18.282], [-0.104, 2.124, 18.296], [-1.219, 4.07, 18.563], [2.688, 4.068, 18.601], [-4.414, 6.797, 18.56], [-0.474, 6.822, 18.484], [-1.286, 5.627, 20.016], [-2.079, 2.907, 20.158], [1.828, 2.896, 20.153], [-5.256, 5.623, 20.085], [-0.099, 2.128, 20.557], [-2.48, 7.56, 20.443], [-3.225, 4.831, 20.4], [0.71, 4.85, 20.481]]}, "structure_relaxed_in_r2scan": {"lattice_angstrom": [[4.718, 2.724, 0.0], [-6.291, 5.448, 0.0], [1.33, -0.276, 36.048]], "species": ["N", "N", "N", "N", "W", "W", "W", "W", "N", "N", "N", "N", "W", "W", "W", "W", "W", "N", "N", "N", "N", "N", "Ga", "Ga", "Ga", "Ga", "Ga", "N", "N", "N", "N", "N", "Al", "Al", "Al", "Al", "Al", "N", "N", "N", "N", "N", "Ga", "Ga", "Ga", "Ga", "Ga", "N", "N", "N", "N", "N", "Al", "Al", "Al", "Al", "Al", "N", "N", "N", "N", "N", "Ga", "Ga", "Ga", "Ga", "Ga", "N", "N", "N", "N", "N", "Al", "Al", "Al", "Al", "Al", "N", "N", "N", "N", "N", "Ga", "Ga", "Ga", "Ga", "Ga", "N", "N", "N", "N", "N", "Al", "Al", "Al", "Al", "N", "N", "N", "N", "N", "W", "N", "N", "N", "N", "W", "W", "N", "N", "N", "N", "W", "W", "W", "W", "N", "N", "N", "N", "W", "W", "W", "W", "N", "N", "N", "N", "W", "W", "W", "W", "N", "N", "N", "N", "W", "W", "W", "W"], "cartesian_positions_angstrom": [[1.66, 1.234, -14.294], [2.431, 3.932, -14.197], [-0.764, 6.847, -14.143], [-1.599, 4.074, -14.084], [-2.733, 6.122, -13.853], [-0.374, 0.629, -13.75], [-3.708, 3.698, -13.07], [0.372, 3.722, -13.248], [-0.166, 5.258, -12.038], [-3.0, 5.501, -12.038], [-6.072, 5.523, -11.973], [1.452, 2.625, -11.968], [-1.569, 4.272, -10.996], [3.141, 2.05, -11.18], [-0.265, 1.885, -11.084], [1.666, 4.552, -11.046], [-4.812, 4.629, -10.732], [-1.546, 6.37, -9.895], [-3.192, 3.636, -9.873], [-0.052, 3.596, -9.869], [-4.628, 6.358, -9.893], [3.154, 3.62, -9.83], [-1.585, 6.356, -7.946], [-0.001, 3.629, -7.941], [-3.151, 3.629, -7.921], [3.149, 3.625, -7.914], [1.577, 0.924, -7.945], [-0.01, 5.445, -7.281], [-3.147, 5.451, -7.277], [-1.56, 8.171, -7.277], [-1.577, 2.724, -7.276], [1.567, 2.725, -7.272], [-3.146, 5.45, -5.384], [-1.575, 2.724, -5.384], [-0.004, 5.447, -5.388], [0.004, -0.001, -5.386], [1.57, 2.723, -5.382], [-4.718, 6.356, -4.801], [-3.148, 3.632, -4.805], [-1.574, 6.356, -4.803], [3.146, 3.631, -4.805], [-0.002, 3.632, -4.803], [-4.718, 6.356, -2.846], [-3.145, 3.632, -2.846], [-1.573, 6.356, -2.846], [3.145, 3.632, -2.846], [0.0, 3.632, -2.846], [-3.145, 5.448, -2.178], [-1.573, 2.724, -2.178], [0.0, 5.448, -2.178], [0.0, 0.0, -2.178], [1.573, 2.724, -2.178], [-3.145, 5.448, -0.286], [-1.573, 2.724, -0.286], [0.0, 5.448, -0.286], [0.0, 0.0, -0.286], [1.573, 2.724, -0.286], [-4.718, 6.356, 0.286], [-3.145, 3.632, 0.286], [-1.573, 6.356, 0.286], [3.145, 3.632, 0.286], [0.0, 3.632, 0.286], [-4.718, 6.356, 2.252], [-3.145, 3.632, 2.252], [-1.573, 6.356, 2.252], [3.145, 3.632, 2.252], [0.0, 3.632, 2.252], [-3.145, 5.448, 2.919], [-1.573, 2.724, 2.919], [0.0, 5.448, 2.919], [0.0, 0.0, 2.919], [1.573, 2.724, 2.919], [-3.146, 5.441, 4.8], [-1.572, 2.728, 4.812], [0.002, 5.448, 4.812], [-0.007, 0.001, 4.804], [1.571, 2.731, 4.82], [-4.716, 6.347, 5.363], [-3.144, 3.633, 5.407], [-1.579, 6.351, 5.374], [3.15, 3.64, 5.395], [-0.007, 3.641, 5.396], [-4.718, 6.331, 7.308], [-1.588, 6.351, 7.322], [3.152, 3.645, 7.365], [-3.137, 3.642, 7.378], [-0.017, 3.653, 7.366], [-1.569, 2.734, 8.095], [1.562, 2.7, 7.917], [-1.56, 8.149, 7.993], [-0.012, 5.488, 8.008], [-3.151, 5.462, 8.05], [1.558, 2.688, 9.783], [4.718, 2.671, 9.88], [-0.035, 5.499, 9.907], [-3.185, 5.482, 9.954], [3.116, 3.579, 10.165], [0.049, 3.691, 10.198], [1.5, 0.937, 10.481], [-3.122, 3.622, 10.405], [-1.615, 6.34, 10.58], [-1.519, 2.694, 10.263], [-1.202, 4.575, 13.017], [-4.837, 4.784, 12.687], [2.89, 2.106, 12.666], [-0.587, 2.112, 12.175], [-1.674, 6.374, 12.751], [1.188, 1.244, 12.612], [-0.114, 0.717, 14.501], [-3.234, 3.292, 14.564], [0.695, 3.362, 14.605], [-2.644, 6.124, 14.616], [-0.359, 5.149, 14.801], [-1.064, 2.65, 13.874], [-4.424, 5.1, 14.648], [2.701, 2.62, 14.7], [2.631, 4.216, 16.418], [-4.507, 6.941, 16.403], [-0.45, 6.759, 16.284], [-1.31, 4.218, 16.451], [-2.462, 6.122, 16.627], [-3.157, 3.332, 16.626], [0.74, 3.35, 16.68], [-0.109, 0.702, 16.581], [-2.565, 7.746, 18.194], [-3.309, 4.958, 18.187], [0.703, 4.91, 18.213], [-0.156, 2.281, 18.291], [-1.241, 4.219, 18.537], [2.653, 4.19, 18.55], [-4.462, 6.959, 18.541], [-0.558, 6.976, 18.43], [-1.324, 5.756, 19.981], [-2.102, 3.007, 20.034], [1.793, 3.03, 20.098], [-5.3, 5.758, 20.073], [-0.166, 2.28, 20.516], [-2.538, 7.7, 20.387], [-3.255, 4.926, 20.368], [0.712, 4.96, 20.513]]}}, {"contact_face": "(0001)", "contact_strains_percent": [-2.7, -2.7], "area_angstrom2": 60.0, "formula": "Al24Ga28N101W40", "electron_barrier_eV": null, "hole_barrier_eV": null, "interface_energy_J_per_m2": -1.47, "rough_electron_barrier_at_the_opposite_face_eV": null, "k_mesh": [4, 4, 1], "largest_force_eV_per_angstrom": 0.103, "relaxation_settled": true, "thickest_mixed_layer_angstrom": 0.0, "contact_atoms": 85, "contact_atoms_over_3.6_angstrom_from_the_semiconductors": 57, "structure_from_the_learned_potential": {"lattice_angstrom": [[6.291, 5.448, 0.0], [-7.864, 2.724, 0.0], [-4.039, -1.173, 34.656]], "species": ["W", "W", "W", "W", "W", "W", "W", "W", "W", "N", "N", "N", "N", "N", "N", "N", "N", "N", "W", "W", "W", "W", "N", "N", "N", "N", "N", "N", "N", "Ga", "Ga", "Ga", "Ga", "Ga", "Ga", "Ga", "N", "N", "N", "N", "N", "N", "N", "Al", "Al", "Al", "Al", "Al", "Al", "Al", "N", "N", "N", "N", "N", "N", "N", "Ga", "Ga", "Ga", "Ga", "Ga", "Ga", "Ga", "N", "N", "N", "N", "N", "N", "N", "Al", "Al", "Al", "Al", "Al", "Al", "Al", "N", "N", "N", "N", "N", "N", "N", "Ga", "Ga", "Ga", "Ga", "Ga", "Ga", "Ga", "N", "N", "N", "N", "N", "N", "N", "Al", "Al", "Al", "Al", "Al", "Al", "Al", "N", "N", "N", "N", "N", "N", "N", "Ga", "Ga", "Ga", "Ga", "Ga", "Ga", "N", "N", "N", "Ga", "N", "N", "N", "N", "Al", "Al", "Al", "N", "N", "N", "N", "N", "N", "N", "N", "N", "W", "W", "W", "W", "W", "W", "W", "W", "W", "N", "N", "N", "N", "N", "N", "N", "N", "N", "W", "W", "W", "W", "W", "W", "W", "W", "W", "N", "N", "N", "N", "N", "N", "N", "N", "N", "W", "W", "W", "W", "W", "W", "W", "W", "W", "N", "N", "N", "N", "N", "N", "N", "N", "N"], "cartesian_positions_angstrom": [[-4.369, 4.807, -13.8], [0.377, 5.706, -13.796], [2.979, 4.772, -13.775], [-1.76, 3.932, -13.766], [-1.21, 1.17, -13.754], [0.864, 2.976, -13.71], [-3.843, 2.08, -13.711], [-2.267, 6.611, -13.691], [-6.48, 2.99, -13.659], [-0.205, 4.25, -12.499], [0.295, 1.498, -12.469], [-2.837, 5.1, -12.499], [1.965, 5.96, -12.474], [-2.24, 2.411, -12.479], [-0.638, 6.838, -12.44], [4.513, 5.133, -12.451], [2.457, 3.245, -12.44], [-4.882, 3.338, -12.436], [-4.577, 4.571, -10.798], [3.211, 5.249, -10.828], [0.003, 5.584, -10.785], [-1.614, 2.709, -10.64], [-3.118, 3.613, -9.954], [3.429, 3.707, -9.903], [-0.22, 3.71, -9.914], [1.607, 5.997, -9.862], [-1.88, 1.015, -9.864], [-5.859, 4.016, -9.781], [-1.205, 6.268, -9.748], [-6.29, 3.647, -7.944], [1.564, 6.332, -7.926], [-0.005, 3.655, -7.937], [-1.561, 6.352, -7.891], [3.157, 3.632, -7.895], [-3.156, 3.623, -7.911], [-1.586, 0.899, -7.866], [-4.724, 2.705, -7.311], [-7.858, 2.74, -7.312], [1.566, 2.746, -7.301], [-3.143, 5.436, -7.289], [-1.573, 2.725, -7.284], [3.144, 5.438, -7.263], [0.006, 5.441, -7.237], [-4.719, 2.717, -5.388], [-3.144, 5.444, -5.372], [-1.57, 2.727, -5.37], [0.005, 5.443, -5.357], [0.007, 0.004, -5.381], [1.57, 2.73, -5.383], [3.144, 5.445, -5.362], [-6.287, 3.633, -4.832], [3.146, 3.627, -4.821], [-3.148, 3.628, -4.825], [-1.575, 6.36, -4.823], [-1.569, 0.907, -4.825], [-0.0, 3.626, -4.81], [1.575, 6.357, -4.81], [-6.291, 3.632, -2.846], [3.145, 3.632, -2.846], [-3.145, 3.632, -2.846], [-1.573, 6.356, -2.846], [-1.573, 0.908, -2.846], [0.0, 3.632, -2.846], [1.573, 6.356, -2.846], [-4.718, 2.724, -2.178], [-3.145, 5.448, -2.178], [-1.573, 2.724, -2.178], [0.0, 5.448, -2.178], [0.0, 0.0, -2.178], [1.573, 2.724, -2.178], [3.145, 5.448, -2.178], [-4.718, 2.724, -0.286], [-3.145, 5.448, -0.286], [-1.573, 2.724, -0.286], [0.0, 5.448, -0.286], [0.0, 0.0, -0.286], [1.573, 2.724, -0.286], [3.145, 5.448, -0.286], [-6.291, 3.632, 0.286], [3.145, 3.632, 0.286], [-3.145, 3.632, 0.286], [-1.573, 6.356, 0.286], [-1.573, 0.908, 0.286], [0.0, 3.632, 0.286], [1.573, 6.356, 0.286], [-6.291, 3.632, 2.252], [3.145, 3.632, 2.252], [-3.145, 3.632, 2.252], [-1.573, 6.356, 2.252], [-1.573, 0.908, 2.252], [0.0, 3.632, 2.252], [1.573, 6.356, 2.252], [-4.718, 2.724, 2.919], [-3.145, 5.448, 2.919], [-1.573, 2.724, 2.919], [0.0, 5.448, 2.919], [0.0, 0.0, 2.919], [1.573, 2.724, 2.919], [3.145, 5.448, 2.919], [-4.698, 2.691, 4.844], [-3.128, 5.424, 4.816], [-1.612, 2.724, 4.844], [0.015, 5.475, 4.817], [-0.028, 0.0, 4.817], [1.573, 2.725, 4.773], [3.166, 5.482, 4.844], [-6.291, 3.609, 5.261], [3.166, 3.643, 5.26], [-3.176, 3.636, 5.496], [-1.572, 6.358, 5.4], [-1.555, 0.932, 5.497], [-0.021, 3.645, 5.259], [1.585, 6.329, 5.496], [-1.574, 6.357, 7.368], [-6.288, 3.686, 7.15], [0.042, 3.604, 7.149], [1.594, 6.246, 7.597], [3.097, 3.611, 7.15], [-3.252, 3.67, 7.599], [1.57, 2.726, 7.744], [-1.53, 2.894, 8.11], [3.268, 5.328, 8.111], [-1.489, 0.984, 7.599], [-1.414, 8.156, 8.092], [-0.094, 5.32, 8.091], [-4.887, 2.678, 8.107], [-3.213, 5.596, 8.093], [-6.297, 2.641, 9.438], [-0.853, 4.137, 9.439], [-3.861, 6.848, 9.439], [-2.035, 4.8, 10.845], [0.0, 6.733, 10.845], [-2.692, 7.53, 10.846], [0.455, 3.926, 10.852], [-6.777, 3.881, 10.849], [-4.694, 5.812, 10.851], [-4.226, 3.021, 10.95], [-1.566, 2.144, 10.951], [2.637, 5.726, 10.954], [1.569, 2.722, 12.044], [-0.531, 0.894, 12.083], [-3.149, 1.813, 12.118], [-1.055, 3.615, 12.213], [-3.662, 4.54, 12.083], [-1.576, 6.354, 12.098], [1.037, 5.455, 12.086], [3.656, 4.547, 12.218], [-5.756, 2.726, 12.213], [0.538, 3.935, 13.589], [-2.112, 4.856, 13.593], [-4.732, 5.73, 13.589], [-6.831, 3.95, 13.586], [-2.608, 7.565, 13.596], [-1.579, 2.097, 13.638], [-4.182, 3.033, 13.638], [-0.014, 6.641, 13.594], [2.6, 5.758, 13.642], [1.567, 2.722, 15.035], [-1.051, 3.634, 15.069], [-0.521, 0.901, 15.041], [-3.676, 4.55, 15.041], [-3.153, 1.814, 15.068], [3.663, 4.536, 15.088], [-5.778, 2.724, 15.072], [1.034, 5.443, 15.048], [-1.579, 6.356, 15.05], [-4.727, 5.751, 16.527], [0.513, 3.932, 16.524], [-6.824, 3.932, 16.522], [-2.105, 4.839, 16.526], [-1.578, 2.117, 16.52], [-2.634, 7.562, 16.529], [-4.208, 3.028, 16.522], [2.609, 5.741, 16.532], [-0.01, 6.656, 16.527], [1.566, 2.73, 17.994], [-1.056, 3.629, 17.988], [-0.54, 0.9, 17.97], [-3.682, 4.545, 17.971], [-3.161, 1.81, 17.994], [3.657, 4.535, 18.035], [-5.782, 2.721, 17.991], [1.035, 5.445, 17.987], [-1.586, 6.358, 17.992], [-4.735, 5.753, 19.484], [0.518, 3.922, 19.472], [-6.825, 3.952, 19.449], [-2.09, 4.842, 19.462], [-1.603, 2.11, 19.451], [-2.65, 7.544, 19.488], [-4.209, 3.025, 19.449], [2.61, 5.743, 19.479], [-0.026, 6.662, 19.483]]}, "structure_relaxed_in_r2scan": {"lattice_angstrom": [[6.291, 5.448, 0.0], [-7.864, 2.724, 0.0], [-2.531, -1.217, 34.935]], "species": ["W", "W", "W", "W", "W", "W", "W", "W", "W", "N", "N", "N", "N", "N", "N", "N", "N", "N", "W", "W", "W", "W", "N", "N", "N", "N", "N", "N", "N", "Ga", "Ga", "Ga", "Ga", "Ga", "Ga", "Ga", "N", "N", "N", "N", "N", "N", "N", "Al", "Al", "Al", "Al", "Al", "Al", "Al", "N", "N", "N", "N", "N", "N", "N", "Ga", "Ga", "Ga", "Ga", "Ga", "Ga", "Ga", "N", "N", "N", "N", "N", "N", "N", "Al", "Al", "Al", "Al", "Al", "Al", "Al", "N", "N", "N", "N", "N", "N", "N", "Ga", "Ga", "Ga", "Ga", "Ga", "Ga", "Ga", "N", "N", "N", "N", "N", "N", "N", "Al", "Al", "Al", "Al", "Al", "Al", "Al", "N", "N", "N", "N", "N", "N", "N", "Ga", "Ga", "Ga", "Ga", "Ga", "Ga", "N", "N", "N", "Ga", "N", "N", "N", "N", "Al", "Al", "Al", "N", "N", "N", "N", "N", "N", "N", "N", "N", "W", "W", "W", "W", "W", "W", "W", "W", "W", "N", "N", "N", "N", "N", "N", "N", "N", "N", "W", "W", "W", "W", "W", "W", "W", "W", "W", "N", "N", "N", "N", "N", "N", "N", "N", "N", "W", "W", "W", "W", "W", "W", "W", "W", "W", "N", "N", "N", "N", "N", "N", "N", "N", "N"], "cartesian_positions_angstrom": [[-4.543, 5.118, -13.738], [0.191, 6.002, -13.758], [2.794, 5.087, -13.785], [-1.938, 4.209, -13.744], [-1.401, 1.457, -13.728], [0.695, 3.286, -13.674], [-4.021, 2.371, -13.695], [-2.438, 6.897, -13.66], [-6.656, 3.281, -13.601], [-0.381, 4.516, -12.462], [0.084, 1.826, -12.363], [-2.995, 5.377, -12.462], [1.785, 6.265, -12.466], [-2.437, 2.7, -12.478], [-0.812, 7.132, -12.39], [4.336, 5.407, -12.458], [2.288, 3.631, -12.416], [-5.032, 3.61, -12.418], [-4.486, 4.525, -10.716], [3.082, 5.192, -10.859], [-0.071, 5.739, -10.777], [-1.375, 2.582, -10.796], [-3.057, 3.614, -9.973], [3.42, 3.692, -9.894], [-0.257, 3.758, -9.917], [1.518, 5.992, -9.808], [-1.899, 1.029, -9.93], [-5.817, 3.99, -9.735], [-1.329, 6.284, -9.733], [-6.272, 3.642, -7.928], [1.558, 6.324, -7.898], [-0.013, 3.651, -7.951], [-1.575, 6.354, -7.867], [3.163, 3.63, -7.904], [-3.142, 3.604, -7.984], [-1.597, 0.908, -7.941], [-4.705, 2.699, -7.292], [-7.868, 2.752, -7.318], [1.565, 2.755, -7.296], [-3.149, 5.416, -7.281], [-1.574, 2.717, -7.294], [3.155, 5.437, -7.264], [-0.006, 5.434, -7.226], [-4.711, 2.718, -5.385], [-3.148, 5.435, -5.376], [-1.574, 2.722, -5.385], [0.0, 5.44, -5.351], [-0.001, 0.01, -5.388], [1.568, 2.732, -5.385], [3.15, 5.444, -5.366], [-6.287, 3.634, -4.833], [3.146, 3.627, -4.818], [-3.144, 3.626, -4.816], [-1.578, 6.363, -4.823], [-1.57, 0.909, -4.819], [-0.004, 3.624, -4.809], [1.576, 6.354, -4.81], [-6.291, 3.632, -2.846], [3.145, 3.632, -2.846], [-3.145, 3.632, -2.846], [-1.573, 6.356, -2.846], [-1.573, 0.908, -2.846], [0.0, 3.632, -2.846], [1.573, 6.356, -2.846], [-4.718, 2.724, -2.178], [-3.145, 5.448, -2.178], [-1.573, 2.724, -2.178], [0.0, 5.448, -2.178], [0.0, 0.0, -2.178], [1.573, 2.724, -2.178], [3.145, 5.448, -2.178], [-4.718, 2.724, -0.286], [-3.145, 5.448, -0.286], [-1.573, 2.724, -0.286], [0.0, 5.448, -0.286], [0.0, 0.0, -0.286], [1.573, 2.724, -0.286], [3.145, 5.448, -0.286], [-6.291, 3.632, 0.286], [3.145, 3.632, 0.286], [-3.145, 3.632, 0.286], [-1.573, 6.356, 0.286], [-1.573, 0.908, 0.286], [0.0, 3.632, 0.286], [1.573, 6.356, 0.286], [-6.291, 3.632, 2.252], [3.145, 3.632, 2.252], [-3.145, 3.632, 2.252], [-1.573, 6.356, 2.252], [-1.573, 0.908, 2.252], [0.0, 3.632, 2.252], [1.573, 6.356, 2.252], [-4.718, 2.724, 2.919], [-3.145, 5.448, 2.919], [-1.573, 2.724, 2.919], [0.0, 5.448, 2.919], [0.0, 0.0, 2.919], [1.573, 2.724, 2.919], [3.145, 5.448, 2.919], [-4.73, 2.684, 4.847], [-3.154, 5.416, 4.814], [-1.634, 2.716, 4.853], [-0.015, 5.467, 4.824], [-0.059, -0.006, 4.821], [1.541, 2.717, 4.772], [3.139, 5.48, 4.847], [-6.322, 3.605, 5.258], [3.136, 3.636, 5.24], [-3.207, 3.63, 5.489], [-1.606, 6.35, 5.397], [-1.585, 0.925, 5.5], [-0.046, 3.638, 5.271], [1.552, 6.32, 5.494], [-1.64, 6.361, 7.371], [-6.346, 3.679, 7.154], [-0.002, 3.582, 7.176], [1.53, 6.23, 7.602], [3.039, 3.596, 7.119], [-3.318, 3.642, 7.576], [1.533, 2.713, 7.765], [-1.599, 2.879, 8.109], [3.193, 5.302, 8.104], [-1.552, 0.962, 7.631], [-1.472, 8.156, 8.094], [-0.167, 5.312, 8.091], [-4.95, 2.659, 8.098], [-3.281, 5.565, 8.085], [-6.354, 2.622, 9.453], [-1.031, 4.187, 9.409], [-4.016, 6.768, 9.422], [-2.284, 4.765, 10.81], [-0.246, 6.669, 10.828], [-2.913, 7.487, 10.824], [0.226, 3.885, 10.822], [-7.031, 3.841, 10.823], [-4.934, 5.75, 10.804], [-4.479, 2.972, 10.896], [-1.83, 2.066, 10.908], [2.365, 5.696, 10.908], [1.323, 2.674, 12.014], [-0.785, 0.853, 12.057], [-3.405, 1.764, 12.089], [-1.308, 3.555, 12.157], [-3.913, 4.485, 12.05], [-1.822, 6.305, 12.085], [0.794, 5.409, 12.074], [3.401, 4.506, 12.16], [-6.009, 2.68, 12.184], [0.276, 3.88, 13.543], [-2.362, 4.792, 13.549], [-4.981, 5.689, 13.537], [-7.083, 3.895, 13.55], [-2.875, 7.521, 13.556], [-1.842, 2.047, 13.583], [-4.438, 2.978, 13.582], [-0.26, 6.598, 13.561], [2.349, 5.713, 13.582], [1.312, 2.672, 14.958], [-1.31, 3.577, 14.982], [-0.787, 0.852, 14.983], [-3.932, 4.49, 14.974], [-3.41, 1.763, 14.998], [3.408, 4.486, 14.992], [-6.032, 2.673, 14.992], [0.782, 5.394, 14.979], [-1.837, 6.305, 14.98], [-4.986, 5.697, 16.252], [0.264, 3.875, 16.244], [-7.076, 3.89, 16.253], [-2.36, 4.788, 16.252], [-1.831, 2.066, 16.266], [-2.885, 7.513, 16.268], [-4.46, 2.982, 16.262], [2.352, 5.692, 16.266], [-0.265, 6.604, 16.259], [2.884, 2.974, 18.316], [0.263, 3.874, 18.286], [0.778, 1.149, 18.308], [-2.366, 4.791, 18.302], [-1.843, 2.057, 18.318], [4.971, 4.79, 18.346], [-4.464, 2.974, 18.305], [2.356, 5.695, 18.318], [-0.271, 6.611, 18.31], [-3.404, 6.008, 19.812], [1.847, 4.172, 19.762], [-5.505, 4.198, 19.773], [-0.776, 5.092, 19.747], [-0.27, 2.364, 19.76], [-1.32, 7.809, 19.809], [-2.878, 3.272, 19.769], [3.94, 5.994, 19.828], [1.304, 6.908, 19.772]]}}, {"contact_face": "(0001)", "contact_strains_percent": [-2.7, -2.7], "area_angstrom2": 60.0, "formula": "Al24Ga28N101W41", "electron_barrier_eV": null, "hole_barrier_eV": null, "interface_energy_J_per_m2": -0.45, "rough_electron_barrier_at_the_opposite_face_eV": null, "k_mesh": [4, 4, 1], "largest_force_eV_per_angstrom": 0.147, "relaxation_settled": true, "thickest_mixed_layer_angstrom": 0.0, "contact_atoms": 86, "contact_atoms_over_3.6_angstrom_from_the_semiconductors": 57, "structure_from_the_learned_potential": {"lattice_angstrom": [[6.291, 5.448, 0.0], [-7.864, 2.724, 0.0], [5.351, 0.954, 34.709]], "species": ["W", "W", "W", "W", "W", "W", "W", "W", "W", "N", "N", "N", "N", "N", "N", "N", "N", "N", "W", "W", "W", "W", "W", "N", "N", "N", "N", "N", "N", "N", "Ga", "Ga", "Ga", "Ga", "Ga", "Ga", "Ga", "N", "N", "N", "N", "N", "N", "N", "Al", "Al", "Al", "Al", "Al", "Al", "Al", "N", "N", "N", "N", "N", "N", "N", "Ga", "Ga", "Ga", "Ga", "Ga", "Ga", "Ga", "N", "N", "N", "N", "N", "N", "N", "Al", "Al", "Al", "Al", "Al", "Al", "Al", "N", "N", "N", "N", "N", "N", "N", "Ga", "Ga", "Ga", "Ga", "Ga", "Ga", "Ga", "N", "N", "N", "N", "N", "N", "N", "Al", "Al", "Al", "Al", "Al", "Al", "Al", "N", "N", "N", "N", "N", "N", "N", "Ga", "Ga", "Ga", "Ga", "Ga", "Ga", "N", "N", "N", "N", "N", "N", "N", "Ga", "Al", "Al", "Al", "N", "N", "N", "N", "N", "N", "N", "N", "N", "W", "W", "W", "W", "W", "W", "W", "W", "W", "N", "N", "N", "N", "N", "N", "N", "N", "N", "W", "W", "W", "W", "W", "W", "W", "W", "W", "N", "N", "N", "N", "N", "N", "N", "N", "N", "W", "W", "W", "W", "W", "W", "W", "W", "W", "N", "N", "N", "N", "N", "N", "N", "N", "N"], "cartesian_positions_angstrom": [[-0.291, 1.617, -13.816], [-0.79, 4.349, -13.857], [-3.421, 5.26, -13.832], [1.298, 6.172, -13.785], [-5.526, 3.457, -13.801], [3.926, 5.25, -13.805], [-1.338, 7.076, -13.746], [1.836, 3.43, -13.728], [-2.878, 2.544, -13.781], [-0.25, 5.84, -12.512], [-4.96, 4.921, -12.443], [-7.117, 3.183, -12.495], [0.214, 3.116, -12.51], [-4.457, 2.251, -12.547], [2.351, 4.989, -12.496], [-2.928, 6.752, -12.508], [-1.87, 1.319, -12.466], [-2.321, 4.08, -12.482], [-0.925, 4.692, -11.008], [-3.417, 5.25, -10.961], [-0.11, 1.683, -10.853], [-4.877, 3.11, -10.785], [3.175, 5.56, -10.751], [1.892, 6.602, -9.933], [-1.461, 0.877, -9.892], [-6.455, 3.741, -9.89], [-3.472, 3.715, -9.695], [3.304, 3.938, -9.905], [-0.113, 3.392, -9.854], [-1.677, 5.902, -9.85], [-1.581, 6.328, -7.975], [-6.301, 3.645, -7.896], [-0.004, 3.621, -7.929], [-1.562, 0.9, -7.89], [3.157, 3.647, -7.913], [-3.15, 3.621, -7.824], [1.586, 6.38, -7.941], [1.582, 2.737, -7.302], [-1.566, 2.709, -7.265], [0.019, 5.448, -7.334], [-4.752, 2.718, -7.251], [-1.569, 8.143, -7.311], [3.143, 5.461, -7.277], [-3.151, 5.459, -7.259], [-4.73, 2.719, -5.355], [-3.144, 5.455, -5.363], [-1.567, 2.719, -5.359], [0.006, 5.449, -5.399], [0.002, -0.013, -5.385], [1.577, 2.729, -5.378], [3.144, 5.452, -5.369], [-6.301, 3.636, -4.824], [3.144, 3.635, -4.817], [-3.148, 3.629, -4.822], [-1.563, 6.35, -4.824], [-1.568, 0.9, -4.823], [0.003, 3.636, -4.83], [1.569, 6.351, -4.817], [-6.291, 3.632, -2.846], [3.145, 3.632, -2.846], [-3.145, 3.632, -2.846], [-1.573, 6.356, -2.846], [-1.573, 0.908, -2.846], [0.0, 3.632, -2.846], [1.573, 6.356, -2.846], [-4.718, 2.724, -2.178], [-3.145, 5.448, -2.178], [-1.573, 2.724, -2.178], [0.0, 5.448, -2.178], [0.0, 0.0, -2.178], [1.573, 2.724, -2.178], [3.145, 5.448, -2.178], [-4.718, 2.724, -0.286], [-3.145, 5.448, -0.286], [-1.573, 2.724, -0.286], [0.0, 5.448, -0.286], [0.0, 0.0, -0.286], [1.573, 2.724, -0.286], [3.145, 5.448, -0.286], [-6.291, 3.632, 0.286], [3.145, 3.632, 0.286], [-3.145, 3.632, 0.286], [-1.573, 6.356, 0.286], [-1.573, 0.908, 0.286], [0.0, 3.632, 0.286], [1.573, 6.356, 0.286], [-6.291, 3.632, 2.252], [3.145, 3.632, 2.252], [-3.145, 3.632, 2.252], [-1.573, 6.356, 2.252], [-1.573, 0.908, 2.252], [0.0, 3.632, 2.252], [1.573, 6.356, 2.252], [-4.718, 2.724, 2.919], [-3.145, 5.448, 2.919], [-1.573, 2.724, 2.919], [0.0, 5.448, 2.919], [0.0, 0.0, 2.919], [1.573, 2.724, 2.919], [3.145, 5.448, 2.919], [-4.726, 2.718, 4.805], [-3.178, 5.442, 4.822], [-1.558, 2.744, 4.842], [-0.001, 5.41, 4.816], [0.03, 0.002, 4.783], [1.552, 2.766, 4.885], [3.17, 5.44, 4.813], [-6.28, 3.639, 5.346], [3.162, 3.661, 5.434], [-3.171, 3.614, 5.413], [-1.585, 6.347, 5.302], [-1.53, 0.903, 5.356], [-0.038, 3.649, 5.46], [1.584, 6.338, 5.345], [-1.574, 6.333, 7.204], [1.601, 6.3, 7.276], [-6.275, 3.737, 7.306], [-1.394, 0.858, 7.276], [-3.238, 3.542, 7.378], [3.114, 3.713, 7.49], [1.56, 2.776, 7.911], [-3.124, 5.419, 7.957], [-1.43, 8.078, 8.008], [3.246, 5.597, 8.046], [-4.844, 2.625, 8.063], [-0.034, 5.595, 8.063], [-1.71, 2.61, 8.128], [-0.064, 3.665, 7.711], [0.004, 7.329, 9.213], [-2.612, 1.434, 9.438], [-2.826, 5.333, 9.724], [0.897, 3.217, 10.873], [-6.424, 3.112, 10.805], [-3.743, 2.248, 10.829], [-4.27, 5.024, 10.895], [-1.792, 4.176, 10.888], [3.011, 5.052, 10.91], [-1.269, 1.365, 10.846], [-2.268, 6.751, 10.906], [0.368, 6.01, 10.863], [0.374, 1.68, 12.006], [2.461, 3.507, 12.071], [-4.859, 3.485, 12.053], [-0.151, 4.426, 12.053], [-2.235, 2.611, 12.148], [1.949, 6.228, 12.124], [4.564, 5.302, 12.144], [-0.694, 7.128, 12.167], [-2.775, 5.318, 12.307], [0.891, 3.194, 13.564], [-6.439, 3.209, 13.547], [-1.188, 1.381, 13.572], [-3.824, 2.3, 13.568], [2.992, 5.007, 13.596], [-4.386, 5.001, 13.617], [0.363, 5.919, 13.591], [-1.7, 4.096, 13.643], [-2.249, 6.848, 13.664], [-2.251, 2.584, 15.065], [0.375, 1.683, 14.998], [-4.886, 3.491, 15.027], [1.938, 6.227, 15.037], [4.558, 5.33, 15.058], [-0.671, 7.14, 15.076], [-0.14, 4.402, 15.032], [2.452, 3.496, 15.033], [-2.784, 5.311, 15.113], [-1.731, 4.1, 16.532], [0.886, 3.189, 16.505], [-4.36, 5.007, 16.525], [-3.831, 2.286, 16.512], [-1.203, 1.383, 16.517], [-6.454, 3.198, 16.515], [0.365, 5.919, 16.519], [2.981, 5.012, 16.509], [-2.255, 6.828, 16.535], [-2.263, 2.587, 18.002], [0.364, 1.68, 17.974], [-4.888, 3.49, 17.974], [1.93, 6.222, 17.969], [4.555, 5.316, 17.967], [-0.684, 7.131, 18.016], [-0.162, 4.402, 17.973], [2.451, 3.495, 17.978], [-2.787, 5.308, 18.008], [-1.748, 4.093, 19.478], [0.883, 3.196, 19.47], [-4.368, 5.003, 19.473], [-3.828, 2.283, 19.468], [-1.215, 1.385, 19.476], [-6.458, 3.182, 19.497], [0.349, 5.918, 19.482], [2.983, 5.004, 19.446], [-2.25, 6.813, 19.465]]}, "structure_relaxed_in_r2scan": {"lattice_angstrom": [[6.291, 5.448, 0.0], [-7.864, 2.724, 0.0], [5.447, 0.977, 34.748]], "species": ["W", "W", "W", "W", "W", "W", "W", "W", "W", "N", "N", "N", "N", "N", "N", "N", "N", "N", "W", "W", "W", "W", "W", "N", "N", "N", "N", "N", "N", "N", "Ga", "Ga", "Ga", "Ga", "Ga", "Ga", "Ga", "N", "N", "N", "N", "N", "N", "N", "Al", "Al", "Al", "Al", "Al", "Al", "Al", "N", "N", "N", "N", "N", "N", "N", "Ga", "Ga", "Ga", "Ga", "Ga", "Ga", "Ga", "N", "N", "N", "N", "N", "N", "N", "Al", "Al", "Al", "Al", "Al", "Al", "Al", "N", "N", "N", "N", "N", "N", "N", "Ga", "Ga", "Ga", "Ga", "Ga", "Ga", "Ga", "N", "N", "N", "N", "N", "N", "N", "Al", "Al", "Al", "Al", "Al", "Al", "Al", "N", "N", "N", "N", "N", "N", "N", "Ga", "Ga", "Ga", "Ga", "Ga", "Ga", "N", "N", "N", "N", "N", "N", "N", "Ga", "Al", "Al", "Al", "N", "N", "N", "N", "N", "N", "N", "N", "N", "W", "W", "W", "W", "W", "W", "W", "W", "W", "N", "N", "N", "N", "N", "N", "N", "N", "N", "W", "W", "W", "W", "W", "W", "W", "W", "W", "N", "N", "N", "N", "N", "N", "N", "N", "N", "W", "W", "W", "W", "W", "W", "W", "W", "W", "N", "N", "N", "N", "N", "N", "N", "N", "N"], "cartesian_positions_angstrom": [[-0.395, 1.609, -13.789], [-0.903, 4.337, -13.841], [-3.515, 5.248, -13.818], [1.198, 6.15, -13.776], [-5.624, 3.445, -13.774], [3.834, 5.235, -13.771], [-1.425, 7.066, -13.657], [1.74, 3.422, -13.672], [-2.978, 2.533, -13.735], [-0.338, 5.808, -12.472], [-5.038, 4.942, -12.428], [-7.203, 3.174, -12.43], [0.105, 3.122, -12.491], [-4.567, 2.228, -12.51], [2.256, 4.975, -12.459], [-3.011, 6.719, -12.45], [-1.971, 1.316, -12.402], [-2.437, 4.044, -12.432], [-0.985, 4.589, -11.006], [-3.536, 5.227, -10.905], [-0.217, 1.75, -10.88], [-5.004, 3.044, -10.749], [3.137, 5.584, -10.757], [1.834, 6.604, -9.935], [-1.513, 0.875, -9.88], [-6.507, 3.708, -9.87], [-3.494, 3.714, -9.728], [3.25, 3.952, -9.918], [-0.016, 3.403, -9.84], [-1.76, 5.811, -9.832], [-1.577, 6.324, -7.999], [-6.298, 3.651, -7.91], [0.021, 3.627, -7.929], [-1.544, 0.91, -7.914], [3.165, 3.656, -7.925], [-3.131, 3.632, -7.86], [1.593, 6.386, -7.937], [1.602, 2.74, -7.286], [-1.552, 2.72, -7.266], [0.028, 5.454, -7.325], [-4.733, 2.73, -7.26], [-1.56, 8.14, -7.304], [3.156, 5.47, -7.281], [-3.149, 5.463, -7.254], [-4.721, 2.725, -5.365], [-3.141, 5.456, -5.367], [-1.562, 2.723, -5.366], [0.009, 5.452, -5.4], [0.006, -0.013, -5.389], [1.584, 2.731, -5.375], [3.15, 5.455, -5.374], [-6.294, 3.637, -4.821], [3.15, 3.64, -4.812], [-3.141, 3.632, -4.816], [-1.56, 6.352, -4.819], [-1.562, 0.904, -4.82], [0.008, 3.639, -4.824], [1.576, 6.357, -4.818], [-6.291, 3.632, -2.846], [3.145, 3.632, -2.846], [-3.145, 3.632, -2.846], [-1.573, 6.356, -2.846], [-1.573, 0.908, -2.846], [0.0, 3.632, -2.846], [1.573, 6.356, -2.846], [-4.718, 2.724, -2.178], [-3.145, 5.448, -2.178], [-1.573, 2.724, -2.178], [0.0, 5.448, -2.178], [0.0, 0.0, -2.178], [1.573, 2.724, -2.178], [3.145, 5.448, -2.178], [-4.718, 2.724, -0.286], [-3.145, 5.448, -0.286], [-1.573, 2.724, -0.286], [0.0, 5.448, -0.286], [0.0, 0.0, -0.286], [1.573, 2.724, -0.286], [3.145, 5.448, -0.286], [-6.291, 3.632, 0.286], [3.145, 3.632, 0.286], [-3.145, 3.632, 0.286], [-1.573, 6.356, 0.286], [-1.573, 0.908, 0.286], [0.0, 3.632, 0.286], [1.573, 6.356, 0.286], [-6.291, 3.632, 2.252], [3.145, 3.632, 2.252], [-3.145, 3.632, 2.252], [-1.573, 6.356, 2.252], [-1.573, 0.908, 2.252], [0.0, 3.632, 2.252], [1.573, 6.356, 2.252], [-4.718, 2.724, 2.919], [-3.145, 5.448, 2.919], [-1.573, 2.724, 2.919], [0.0, 5.448, 2.919], [0.0, 0.0, 2.919], [1.573, 2.724, 2.919], [3.145, 5.448, 2.919], [-4.727, 2.716, 4.807], [-3.179, 5.44, 4.822], [-1.56, 2.743, 4.844], [-0.002, 5.41, 4.818], [0.028, 0.001, 4.784], [1.552, 2.763, 4.888], [3.17, 5.439, 4.814], [-6.281, 3.636, 5.347], [3.16, 3.661, 5.432], [-3.172, 3.612, 5.408], [-1.584, 6.348, 5.296], [-1.53, 0.903, 5.355], [-0.039, 3.648, 5.463], [1.583, 6.337, 5.342], [-1.573, 6.332, 7.198], [1.604, 6.292, 7.276], [-6.276, 3.736, 7.314], [-1.387, 0.853, 7.278], [-3.239, 3.534, 7.374], [3.106, 3.714, 7.488], [1.559, 2.774, 7.918], [-3.13, 5.414, 7.938], [-1.43, 8.074, 8.01], [3.251, 5.593, 8.048], [-4.843, 2.618, 8.063], [-0.035, 5.586, 8.056], [-1.706, 2.607, 8.122], [-0.066, 3.662, 7.704], [0.007, 7.309, 9.211], [-2.62, 1.447, 9.426], [-2.829, 5.339, 9.698], [0.888, 3.216, 10.835], [-6.431, 3.126, 10.782], [-3.762, 2.256, 10.801], [-4.29, 5.027, 10.858], [-1.787, 4.178, 10.853], [3.008, 5.044, 10.88], [-1.265, 1.358, 10.814], [-2.28, 6.768, 10.88], [0.36, 6.004, 10.825], [0.368, 1.685, 11.976], [2.452, 3.507, 12.058], [-4.864, 3.491, 12.022], [-0.149, 4.424, 12.01], [-2.243, 2.608, 12.126], [1.942, 6.222, 12.093], [4.554, 5.303, 12.109], [-0.696, 7.132, 12.144], [-2.783, 5.32, 12.254], [0.887, 3.196, 13.5], [-6.434, 3.218, 13.485], [-1.182, 1.377, 13.513], [-3.826, 2.298, 13.513], [2.99, 5.009, 13.554], [-4.381, 5.014, 13.566], [0.372, 5.913, 13.525], [-1.696, 4.108, 13.566], [-2.256, 6.845, 13.599], [-2.236, 2.597, 15.044], [0.378, 1.675, 14.922], [-4.893, 3.506, 14.954], [1.935, 6.22, 14.972], [4.558, 5.325, 14.993], [-0.664, 7.14, 15.074], [-0.15, 4.412, 14.947], [2.474, 3.507, 15.041], [-2.781, 5.315, 15.039], [-1.692, 4.12, 16.382], [0.897, 3.195, 16.358], [-4.341, 5.02, 16.444], [-3.832, 2.297, 16.368], [-1.164, 1.382, 16.349], [-6.437, 3.225, 16.396], [0.395, 5.908, 16.384], [2.996, 5.027, 16.437], [-2.242, 6.836, 16.438], [-2.266, 2.608, 18.207], [0.337, 1.73, 17.853], [-4.883, 3.481, 17.872], [1.919, 6.256, 17.904], [4.582, 5.353, 17.906], [-0.675, 7.175, 18.197], [-0.151, 4.396, 17.865], [2.444, 3.48, 18.126], [-2.756, 5.305, 17.981], [-1.754, 4.106, 19.631], [0.892, 3.211, 19.591], [-4.36, 5.018, 19.59], [-3.818, 2.296, 19.603], [-1.222, 1.407, 19.615], [-6.458, 3.156, 19.68], [0.349, 5.939, 19.608], [2.988, 5.012, 19.551], [-2.266, 6.822, 19.541]]}}, {"contact_face": "(10-11)", "contact_strains_percent": [3.8, -4.8], "area_angstrom2": 42.8, "formula": "Al24Ga20N78W26", "electron_barrier_eV": null, "hole_barrier_eV": null, "interface_energy_J_per_m2": -0.31, "rough_electron_barrier_at_the_opposite_face_eV": null, "k_mesh": [6, 4, 1], "largest_force_eV_per_angstrom": 0.115, "relaxation_settled": true, "thickest_mixed_layer_angstrom": 0.0, "contact_atoms": 54, "contact_atoms_over_3.6_angstrom_from_the_semiconductors": 40, "structure_from_the_learned_potential": {"lattice_angstrom": [[4.718, 2.724, 0.0], [-6.291, 5.448, 0.0], [0.973, 1.901, 38.729]], "species": ["N", "N", "N", "N", "W", "W", "W", "W", "N", "N", "N", "N", "W", "W", "W", "N", "N", "N", "N", "N", "Al", "Al", "Al", "Al", "Al", "N", "N", "N", "N", "N", "Ga", "Ga", "Ga", "Ga", "Ga", "N", "N", "N", "N", "N", "Al", "Al", "Al", "Al", "Al", "N", "N", "N", "N", "N", "Ga", "Ga", "Ga", "Ga", "Ga", "N", "N", "N", "N", "N", "Al", "Al", "Al", "Al", "Al", "N", "N", "N", "N", "N", "Ga", "Ga", "Ga", "Ga", "Ga", "N", "N", "N", "N", "N", "Al", "Al", "Al", "Al", "Al", "N", "N", "N", "N", "N", "Ga", "Ga", "Ga", "Ga", "Ga", "N", "N", "N", "N", "N", "Al", "Al", "Al", "N", "Al", "N", "N", "N", "N", "W", "W", "N", "N", "N", "N", "W", "N", "N", "N", "N", "W", "W", "W", "W", "N", "N", "N", "N", "W", "W", "W", "W", "N", "N", "N", "N", "W", "W", "W", "W", "N", "N", "N", "N", "W", "W", "W", "W"], "cartesian_positions_angstrom": [[-3.05, 4.822, -16.793], [0.084, 2.058, -16.772], [-2.284, 7.513, -16.777], [0.876, 4.808, -16.746], [-5.035, 5.508, -16.406], [-1.864, 2.763, -16.329], [-1.073, 5.539, -16.328], [2.049, 2.742, -16.312], [-1.249, 4.08, -14.923], [2.751, 3.988, -14.912], [-0.422, 6.814, -14.898], [1.851, 1.312, -14.883], [-4.756, 5.415, -13.619], [-1.56, 4.388, -13.098], [3.101, 3.754, -13.081], [-3.21, 5.238, -12.504], [0.032, 0.171, -12.474], [-0.288, 5.319, -12.326], [1.835, 2.812, -12.319], [-1.579, 2.72, -12.227], [-3.158, 5.442, -10.512], [-6.287, 5.446, -10.485], [-0.005, 5.438, -10.469], [1.581, 2.722, -10.454], [-1.567, 2.726, -10.317], [-4.717, 6.343, -9.945], [-1.595, 6.36, -9.946], [-3.166, 3.64, -9.901], [3.165, 3.617, -9.873], [0.022, 3.63, -9.874], [-1.581, 6.356, -7.948], [-4.716, 6.351, -7.945], [-3.16, 3.641, -7.918], [0.014, 3.636, -7.905], [3.155, 3.619, -7.901], [-1.577, 2.726, -7.288], [-3.146, 5.454, -7.284], [-0.011, 5.454, -7.281], [-6.278, 5.44, -7.28], [1.577, 2.711, -7.275], [-3.144, 5.45, -5.378], [-1.573, 2.725, -5.379], [-0.003, 5.45, -5.376], [0.006, -0.003, -5.375], [1.575, 2.719, -5.372], [-4.717, 6.353, -4.812], [-3.146, 3.632, -4.818], [-1.574, 6.354, -4.813], [3.148, 3.631, -4.819], [0.0, 3.631, -4.818], [-4.718, 6.356, -2.846], [-3.145, 3.632, -2.846], [-1.573, 6.356, -2.846], [3.145, 3.632, -2.846], [0.0, 3.632, -2.846], [-3.145, 5.448, -2.178], [-1.573, 2.724, -2.178], [0.0, 5.448, -2.178], [0.0, 0.0, -2.178], [1.573, 2.724, -2.178], [-3.145, 5.448, -0.286], [-1.573, 2.724, -0.286], [0.0, 5.448, -0.286], [0.0, 0.0, -0.286], [1.573, 2.724, -0.286], [-4.718, 6.356, 0.286], [-3.145, 3.632, 0.286], [-1.573, 6.356, 0.286], [3.145, 3.632, 0.286], [0.0, 3.632, 0.286], [-4.718, 6.356, 2.252], [-3.145, 3.632, 2.252], [-1.573, 6.356, 2.252], [3.145, 3.632, 2.252], [0.0, 3.632, 2.252], [-3.145, 5.448, 2.919], [-1.573, 2.724, 2.919], [0.0, 5.448, 2.919], [0.0, 0.0, 2.919], [1.573, 2.724, 2.919], [-3.152, 5.456, 4.82], [-1.563, 2.711, 4.853], [0.009, 5.445, 4.81], [-0.013, 0.001, 4.814], [1.578, 2.732, 4.812], [-4.743, 6.368, 5.394], [-3.151, 3.646, 5.335], [-1.566, 6.361, 5.38], [3.144, 3.596, 5.417], [0.026, 3.636, 5.374], [-3.096, 3.614, 7.289], [1.514, 0.942, 7.344], [-0.013, 3.604, 7.361], [-1.546, 6.369, 7.331], [3.133, 3.644, 7.447], [-1.57, 2.727, 7.855], [-3.18, 5.476, 7.879], [0.044, 5.446, 7.941], [0.008, -0.019, 8.124], [1.552, 2.716, 8.16], [-3.158, 5.557, 9.69], [0.106, 5.457, 9.786], [-1.509, 7.996, 10.022], [-1.526, 6.13, 10.336], [1.451, 2.721, 10.052], [-3.143, 3.771, 10.364], [-4.663, 6.286, 10.638], [0.013, 3.791, 10.688], [3.186, 3.321, 10.757], [-1.718, 4.072, 11.455], [3.231, 3.542, 12.585], [-2.377, 5.336, 12.777], [1.621, 2.52, 12.783], [-5.999, 5.322, 12.775], [-2.091, 2.657, 12.765], [-4.245, 6.105, 12.667], [-2.986, 7.063, 14.705], [-0.582, 1.615, 14.647], [0.181, 4.371, 14.602], [-3.815, 4.33, 14.662], [-1.96, 5.221, 14.764], [2.035, 5.234, 14.722], [1.268, 2.522, 14.801], [-1.109, 7.913, 14.807], [-1.008, 6.317, 16.396], [1.354, 0.884, 16.41], [2.111, 3.643, 16.376], [-1.814, 3.605, 16.34], [-0.66, 1.641, 16.692], [0.111, 4.39, 16.656], [-3.8, 4.359, 16.702], [-3.008, 7.072, 16.745], [4.139, 2.801, 18.279], [0.195, 2.802, 18.263], [0.995, 5.513, 18.279], [-2.915, 5.498, 18.299], [-1.791, 3.572, 18.547], [-0.992, 6.296, 18.585], [-4.933, 6.288, 18.567], [2.121, 3.588, 18.552], [-1.736, 2.009, 20.117], [-0.921, 4.708, 20.137], [-4.856, 4.731, 20.133], [2.201, 2.013, 20.094], [-2.92, 5.474, 20.482], [4.135, 2.763, 20.456], [0.193, 2.76, 20.465], [0.999, 5.487, 20.497]]}, "structure_relaxed_in_r2scan": {"lattice_angstrom": [[4.718, 2.724, 0.0], [-6.291, 5.448, 0.0], [0.895, 1.857, 38.701]], "species": ["N", "N", "N", "N", "W", "W", "W", "W", "N", "N", "N", "N", "W", "W", "W", "N", "N", "N", "N", "N", "Al", "Al", "Al", "Al", "Al", "N", "N", "N", "N", "N", "Ga", "Ga", "Ga", "Ga", "Ga", "N", "N", "N", "N", "N", "Al", "Al", "Al", "Al", "Al", "N", "N", "N", "N", "N", "Ga", "Ga", "Ga", "Ga", "Ga", "N", "N", "N", "N", "N", "Al", "Al", "Al", "Al", "Al", "N", "N", "N", "N", "N", "Ga", "Ga", "Ga", "Ga", "Ga", "N", "N", "N", "N", "N", "Al", "Al", "Al", "Al", "Al", "N", "N", "N", "N", "N", "Ga", "Ga", "Ga", "Ga", "Ga", "N", "N", "N", "N", "N", "Al", "Al", "Al", "N", "Al", "N", "N", "N", "N", "W", "W", "N", "N", "N", "N", "W", "N", "N", "N", "N", "W", "W", "W", "W", "N", "N", "N", "N", "W", "W", "W", "W", "N", "N", "N", "N", "W", "W", "W", "W", "N", "N", "N", "N", "W", "W", "W", "W"], "cartesian_positions_angstrom": [[-2.998, 4.864, -16.748], [0.088, 2.038, -16.754], [-2.292, 7.554, -16.787], [0.933, 4.805, -16.661], [-5.033, 5.53, -16.416], [-1.824, 2.769, -16.285], [-1.041, 5.556, -16.308], [2.074, 2.742, -16.304], [-1.21, 4.089, -14.911], [2.83, 3.94, -14.897], [-0.428, 6.85, -14.879], [1.862, 1.327, -14.889], [-4.772, 5.454, -13.606], [-1.556, 4.387, -13.089], [3.07, 3.749, -13.05], [-3.21, 5.227, -12.499], [0.006, 0.194, -12.449], [-0.288, 5.305, -12.302], [1.799, 2.778, -12.317], [-1.602, 2.721, -12.2], [-3.169, 5.439, -10.534], [-6.293, 5.448, -10.503], [-0.015, 5.434, -10.467], [1.571, 2.721, -10.467], [-1.574, 2.724, -10.318], [-4.723, 6.342, -9.94], [-1.605, 6.36, -9.945], [-3.171, 3.641, -9.896], [3.158, 3.618, -9.872], [0.015, 3.628, -9.861], [-1.589, 6.357, -7.956], [-4.72, 6.347, -7.951], [-3.165, 3.642, -7.922], [0.01, 3.633, -7.903], [3.151, 3.616, -7.907], [-1.583, 2.723, -7.288], [-3.15, 5.454, -7.283], [-0.017, 5.454, -7.282], [-6.282, 5.439, -7.281], [1.575, 2.708, -7.274], [-3.148, 5.45, -5.378], [-1.578, 2.723, -5.378], [-0.007, 5.45, -5.376], [0.003, -0.004, -5.376], [1.572, 2.717, -5.372], [-4.719, 6.352, -4.814], [-3.149, 3.632, -4.821], [-1.577, 6.355, -4.816], [3.145, 3.63, -4.822], [-0.002, 3.631, -4.823], [-4.718, 6.356, -2.846], [-3.145, 3.632, -2.846], [-1.573, 6.356, -2.846], [3.145, 3.632, -2.846], [0.0, 3.632, -2.846], [-3.145, 5.448, -2.178], [-1.573, 2.724, -2.178], [0.0, 5.448, -2.178], [0.0, 0.0, -2.178], [1.573, 2.724, -2.178], [-3.145, 5.448, -0.286], [-1.573, 2.724, -0.286], [0.0, 5.448, -0.286], [0.0, 0.0, -0.286], [1.573, 2.724, -0.286], [-4.718, 6.356, 0.286], [-3.145, 3.632, 0.286], [-1.573, 6.356, 0.286], [3.145, 3.632, 0.286], [0.0, 3.632, 0.286], [-4.718, 6.356, 2.252], [-3.145, 3.632, 2.252], [-1.573, 6.356, 2.252], [3.145, 3.632, 2.252], [0.0, 3.632, 2.252], [-3.145, 5.448, 2.919], [-1.573, 2.724, 2.919], [0.0, 5.448, 2.919], [0.0, 0.0, 2.919], [1.573, 2.724, 2.919], [-3.146, 5.456, 4.823], [-1.557, 2.713, 4.852], [0.014, 5.446, 4.814], [-0.008, 0.002, 4.817], [1.582, 2.733, 4.815], [-4.736, 6.368, 5.393], [-3.142, 3.646, 5.333], [-1.56, 6.363, 5.379], [3.149, 3.601, 5.414], [0.03, 3.636, 5.374], [-3.076, 3.612, 7.294], [1.529, 0.944, 7.345], [-0.002, 3.601, 7.367], [-1.531, 6.369, 7.334], [3.145, 3.653, 7.442], [-1.554, 2.728, 7.89], [-3.164, 5.477, 7.882], [0.06, 5.447, 7.94], [0.019, -0.015, 8.12], [1.574, 2.716, 8.159], [-3.136, 5.557, 9.695], [0.133, 5.463, 9.786], [-1.496, 7.997, 10.016], [-1.5, 6.134, 10.329], [1.464, 2.716, 10.051], [-3.121, 3.782, 10.377], [-4.657, 6.283, 10.631], [0.04, 3.803, 10.696], [3.196, 3.302, 10.78], [-1.693, 4.079, 11.463], [3.245, 3.552, 12.603], [-2.408, 5.378, 12.759], [1.67, 2.471, 12.787], [-6.03, 5.318, 12.804], [-2.031, 2.692, 12.755], [-4.255, 6.061, 12.674], [-3.02, 7.093, 14.765], [-0.565, 1.642, 14.655], [0.162, 4.391, 14.567], [-3.876, 4.358, 14.629], [-2.004, 5.25, 14.778], [1.997, 5.282, 14.715], [1.276, 2.527, 14.79], [-1.154, 7.943, 14.837], [-1.038, 6.324, 16.411], [1.352, 0.846, 16.465], [2.037, 3.763, 16.285], [-1.869, 3.651, 16.3], [-0.692, 1.671, 16.699], [0.07, 4.423, 16.622], [-3.842, 4.38, 16.675], [-3.014, 7.06, 16.796], [4.009, 2.937, 18.217], [0.077, 2.922, 18.168], [0.969, 5.486, 18.296], [-2.897, 5.446, 18.352], [-1.863, 3.571, 18.564], [-0.977, 6.207, 18.629], [-4.944, 6.146, 18.605], [2.042, 3.608, 18.531], [-1.746, 1.932, 20.145], [-0.912, 4.617, 20.214], [-4.83, 4.616, 20.188], [2.151, 1.983, 20.046], [-2.93, 5.439, 20.538], [4.094, 2.737, 20.419], [0.164, 2.732, 20.411], [0.992, 5.446, 20.528]]}}], "notes_on_the_results": {"why_null": "Values of electron_barrier_eV, hole_barrier_eV, barrier_standard_error_eV, barrier_standard_error_is and rough_electron_barrier_at_the_opposite_face_eV that aren't known to be sound are left out.", "notes": ["in cell 2 part of the thin contact has sheared or left its crystal's sites, and the interface energy includes what that gained", "in cells 1 and 3 the relaxation counts as settled only because its last two steps gained under 0.03 eV, so its energy could fall further", "a negative interface energy may mean that the two crystals gain by reacting, or may come from where a free chemical potential was put in its range. The barrier is that of the arrangements found, and another search could give a different one", "the search could add or remove atoms at the chemical potentials given, as if from a reservoir, and the interface energy includes what that gained; had the two crystals been their only source, with pure elements left over or the alloy's proportions shifted, the same cells would give −0.60 J/m², or less if those elements reacted in turn"]}, "run_times": ["structure search with the learned potential PET-MAD, 8 runs (82 to 215 atoms): 542 to 1,494 s each on 16 vCPUs (AMD EPYC).", "r²SCAN relaxation in our DFT code, 4 runs (140 to 194 atoms): 418 to 892 s each on 16 vCPUs (AMD EPYC, Intel Xeon).", "r²SCAN single point in our DFT code (140 atoms): 393 s on 16 vCPUs (AMD EPYC).", "r²SCAN single point in our DFT code, 2 runs (148 to 194 atoms): 212 to 269 s each on 16 vCPUs (Intel Xeon).", "r²SCAN relaxation of a contact's cell in our DFT code (193 atoms): 303 s on 16 vCPUs (AMD EPYC).", "r²SCAN single point of a contact's cell in our DFT code (193 atoms): 174 s on 16 vCPUs (AMD EPYC).", "r²SCAN single point of the bulk semiconductor in our DFT code (4 atoms): 4 s on 16 vCPUs (AMD EPYC).", "r²SCAN single points of the bulk references in our DFT code, 3 runs (1 to 4 atoms): 5 to 9 s each on 8 vCPUs (AMD EPYC, Intel Xeon).", "r²SCAN single points of the bulk references in our DFT code, 3 runs (1 to 4 atoms): 4 to 7 s each on 16 vCPUs (AMD EPYC)."]}